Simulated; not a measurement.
{"reaction": "[Al(H₂O)₆]³⁺ + H₃SiO₄⁻ ⇌ [Al(H₃SiO₄)(H₂O)₅]²⁺ + H₂O", "what": "Binding of H₃SiO₄⁻, to give Al(III) with 1 × silicate, at a net charge of +2", "ligand": {"name": "silicate", "as_a_neutral_molecule": "H₄SiO₄", "SMILES_without_its_movable_protons,_and_with_its_donors_numbered": "[O-:1][Si]([O-:2])([O-:3])[O-:4]"}, "about": "An equilibrium in water at 25 °C and infinite dilution, of the sort that decides what wet etches, cleans and polishes dissolve and keep in solution. A complex here has one central atom, and is given in its lowest form found, with whatever number of bound waters that has. Ions and ligands are crossed to fill series, so many of these species would really precipitate, polymerise or react further, or form too slowly to be seen, and none of that is considered.", "series": ["Binding of H₃SiO₄⁻, to give M(III) with 1 × silicate, at a net charge of +2", "Binding of L, with a charge of −1, to give Al(III) with 1 × L, at a net charge of +2", "Binding of H₃SiO₄⁻, to give Al(III) with n × silicate, at a net charge of +3 − n"], "method": {"solvent": "There are two models of the water, both inside a continuum. The fuller one gives each solute 12 explicit outer waters, beyond any that are bound to its centre. The other has no outer waters. The continuum has no hydrogen bonds, and hydrates small or highly charged ions too weakly, so without outer waters a reaction that neutralises charge is often too favourable by many powers of ten.", "structures": "The learned potential OrbMol-v2, with a cheap continuum and corrections from DFT, searched the number of bound waters, the donors, the protons' places, the shape and the conformation. The lowest forms were then relaxed in B3LYP-D4 by PySCF, in C-PCM water with SMD's radii, with def2-SVP on H to F, def2-TZVP on heavier atoms (less the main groups' f functions), and diffuse functions on N, chalcogens and halogens. They were ranked by their free energy in ωB97M-V, the main method, less 8 kJ/mol for each bound water, which is our estimate of its gain from outer waters. The lowest was given outer waters, as were any close second and any likely form with one or two more bound waters, which may last only among outer ones. The lowest of those was then taken, by that method and the potential's vibrations, or by DFT's own where those were in doubt. It's used in every method. The model with no outer waters uses the form from which that cluster was begun, which needn't be its own lowest. Except under its clusters, a species is described below as it is with no outer waters.", "outer_waters": "The learned potential searched about 250 arrangements of the outer waters on that form, and B3LYP-D4 relaxed the whole of the likeliest cluster in which the solute keeps its protons and ligands. Its vibrations are from one-sided differences of DFT's forces, less the potential's estimate of their anharmonic error. A solute X has the chemical potential of X(H₂O)₁₂, less that of (H₂O)₁₂ at a twelfth of the liquid's concentration. One minimum so stands for the liquid's many arrangements. Bound waters may come off as it relaxes, which leaves more than 12 outer ones, and those further ones are subtracted at water's own chemical potential. The solute's conformation isn't searched again among the waters, so it may keep an inner hydrogen bond that they would really open. A free ligand, or an ion with only water's ligands, usually has the mean of two or three independent searches. Any CCSD(T) value with outer waters is ωB97M-V's, plus what CCSD(T) changes in the reaction without them, in which each proton is for this counted as H₃O⁺ less H₂O. There is none if a species has another form among the waters.", "free_energies": "All methods share the terms for nuclear motion: a rigid rotor with B3LYP-D4's unscaled harmonic vibrations, from differences of its forces, with Grimme's free-rotor entropy for modes under about 100 cm⁻¹. Small imaginary wavenumbers, which waters' nearly free turns often give, count as real. The terms include the spin's multiplicity and the symmetry number, which for a complex and its clusters is that of its donors on the nearest ideal polyhedron, halved if it's chiral and its ligand isn't. A linear complex has the whole molecule's, if that is larger. Other forms, conformers and orbital degeneracy aren't counted. Solutes are at 1 mol/L, and water is the pure liquid.", "energies": "Final energies are single points by PySCF, in the def2-TZVPD basis with density fitting, in SMD's continuum of water at 25 °C, with SMD18's radii for Br and I and at least 2 Å for each metal. Elements past Kr have def2's scalar-relativistic core potentials, and there is no other relativity, no spin–orbit coupling and no counterpoise correction. The second continuum is C-PCM, with 1.2 times the van der Waals radii (1.32 Å for H, and at least 2.4 Å for metals) and no surface tensions. The values in a vacuum are on the same structures. There most ions with two or more negative charges don't bind their last electrons, which only the basis holds in. CCSD(T) is a composite estimate of its basis limit in a vacuum, with ωB97M-V's solvation energy added: Hartree–Fock in quadruple zeta, MP2's correlation extrapolated from triple and quadruple zeta (both by PySCF), and Psi4's DLPNO-CCSD(T) less its local MP2 in triple zeta, with its normal cut-offs, but for a tight one on pairs and looser ones on triples. The bases are jun-cc-pV(n+d)Z for H, B to F and Al to Cl, cc-pwCVnZ for the d block, and aug-cc-pwCVnZ less its highest diffuse shell for the heavier p block, with core potentials from Cu on. The d block's outer cores and the heavier p block's d shells are correlated, and other cores are frozen. On 14 small reactions of ours, the local approximation was 0.014 eV (0.6% of their mean size) from canonical CCSD(T) on average, and at most 0.04 eV (3%), and bound every complex a little too weakly.", "water": "With outer waters, a water molecule's chemical potential is the step from (H₂O)₁₂ to (H₂O)₁₃, by the means of about 16 searches of each. Without them, it's that of one molecule in the continuum, at 55.34 mol/L.", "properties": "Charges, spins and Wiberg's bond orders are of ωB97M-V's orbitals in SMD, in intrinsic atomic orbitals that are built on the free atoms' Hartree–Fock orbitals. The frontier levels are that calculation's too, where the lowest empty one is often a diffuse state, and the dipole is about the centre of mass.", "tests": "Of 464 species that were searched again with twice the starts, 13 came out over 14 kJ/mol lower with outer waters, which is 2.5 powers of ten in a constant, and 13 as much higher. The largest fall was 25 kJ/mol. Of 925 searches of outer waters on ions that had several, 1 ended over 25 kJ/mol above their middle one, or the lower of two. Such a stray is left out, but wouldn't be noticed in a complex with a ligand, which nearly always has only one. In 189 reactions with no outer waters, ωB97M-V/def2-QZVPPD was 2.9 kJ/mol from the main method on average (4.2% of their free energies' mean size). In 189 reactions with no outer waters, ωB97M-V by Psi4 was 0.9 kJ/mol from the main method on average (1.3% of their free energies' mean size).", "runs": "The runs below include those on rival forms, whose warnings needn't apply to the forms that are used."}, "results": [{"model": "with 12 outer waters", "equation": "[Al(H₂O)₆]³⁺ + H₃SiO₄⁻ ⇌ [Al(H₃SiO₄)(H₂O)₅]²⁺ + H₂O", "known_error": "Against 553 binding constants that were measured, or follow from measured constants, ωB97M-V's values with 12 outer waters were 2.5 powers of ten off on average (50% of their mean size), with a mean error of +1.8. The other methods' average misses were: PBE0-D3(BJ) 3.3, r²SCAN-D4 2.9, CCSD(T) 2.5 (on 131). Between like-charged cases that differ only in the ion or the ligand, the 2741 changes were off by 67% of their measured mean size, and 92% of the 1754 of a power of ten or more had the right sign. Within one oxidation state, the 2708 changes were off by 67% of their measured mean size, and 92% of the 1736 of a power of ten or more had the right sign. The check of ωB97M-V, whose marks were 2 powers of ten, 50% and 85%, was missed. For the 270 with a ligand that we class, like this one, as binding by one donor, the mean error was +0.3, with a standard deviation of 1.9. For the 51 with this case's charges, the mean error was +0.3, with a standard deviation of 2.1. For the 10 with this ion, the mean error was +3.8, with a standard deviation of 4.7. For the 5 with this ligand, the mean error was −0.6, with a standard deviation of 1.7.", "scatter": "Independent searches of one solute's outer waters scatter by about 6 kJ/mol, which here is a standard deviation of about 1.3 in the value.", "log₁₀ K of binding": {"ωB97M-V": 5.1, "PBE0-D3(BJ)": 4.3, "r²SCAN-D4": 3.1, "CCSD(T)": 5.0}, "agreement": "The 4 methods agree in sign, and span 2.0, or 39% of ωB97M-V's value. They share the structures and the model of the water, whose errors aren't in that spread."}, {"model": "with no outer waters", "equation": "[Al(H₂O)₆]³⁺ + H₃SiO₄⁻ ⇌ [Al(H₃SiO₄)(H₂O)₅]²⁺ + H₂O", "known_error": "Against 553 binding constants that were measured, or follow from measured constants, ωB97M-V's values with no outer waters were 9.3 powers of ten off on average (185% of their mean size), with a mean error of +9.3. The other methods' average misses were: PBE0-D3(BJ) 10.0, r²SCAN-D4 10.1, LC-ωPBE-D3(BJ) 10.4, CCSD(T) 9.1 (on 188). Between like-charged cases that differ only in the ion or the ligand, the 2741 changes were off by 121% of their measured mean size, and 93% of the 1754 of a power of ten or more had the right sign. Within one oxidation state, the 2708 changes were off by 120% of their measured mean size, and 93% of the 1736 of a power of ten or more had the right sign. The check of ωB97M-V, whose marks were 2 powers of ten, 50% and 85%, was missed. For the 270 with a ligand that we class, like this one, as binding by one donor, the mean error was +6.9, with a standard deviation of 5.1. For the 51 with this case's charges, the mean error was +10.5, with a standard deviation of 5.4. For the 10 with this ion, the mean error was +20.4, with a standard deviation of 11.9. For the 5 with this ligand, the mean error was +8.7, with a standard deviation of 4.0.", "log₁₀ K of binding": {"ωB97M-V": 19.7, "PBE0-D3(BJ)": 20.4, "r²SCAN-D4": 20.2, "LC-ωPBE-D3(BJ)": 20.1, "CCSD(T)": 19.6}, "agreement": "The 5 methods agree in sign, and span 0.8, or 4% of ωB97M-V's value. They share the structures and the model of the water, whose errors aren't in that spread.", "in_another_continuum": {"ωB97M-V in C-PCM": 30.3}}], "free_energy's_parts_kJ_per_mol": {"ωB97M-V energy in a vacuum": -1484.3, "ωB97M-V SMD solvation": 1351.7, "B3LYP-D4 nuclear motion, with spin and symmetry": 20.3, "total with no outer waters": -112.3, "ωB97M-V change to the model with outer waters": 83.0, "total with 12 outer waters": -29.3}, "species": [{"species": "[Al(H₂O)₆]³⁺", "spin": "singlet", "coordination_number": 6, "shape": "octahedral", "bonds_to_the_centre": [{"donor": "H₂O", "B3LYP-D4_lengths_Å": [1.901, 1.901, 1.902, 1.902, 1.902, 1.903], "ωB97M-V_bond_orders": [0.38, 0.38, 0.38, 0.38, 0.37, 0.38]}], "ωB97M-V_charges_e": {"Al": 1.6, "H₂O, on average": 0.23}, "most_positive_proton": {"on": "O", "ωB97M-V_charge_e": 0.462, "B3LYP-D4_bond_length_Å": 0.973}, "ωB97M-V_levels_eV": {"highest filled": -13.354, "lowest empty": 0.156}, "ωB97M-V_dipole_D": 2.11, "ωB97M-V_SMD_solvation_energy_kJ_per_mol": -1971.8, "CCSD_T1_diagnostic": 0.008, "B3LYP-D4_zero_point_energy_kJ_per_mol": 400.5, "B3LYP-D4_symmetric_stretch_of_the_bonds_to_the_centre_cm⁻¹": 475, "symmetry_number": 24, "searched": {"relaxations by the learned potential": 264, "constitutions ranked by DFT": 7, "forms that DFT began to relax": 2}, "its_clusters_with_outer_waters": [{"hydrogen_bonds_given_to_the_outer_waters": 12, "hydrogen_bonds_taken_from_them": 1, "ωB97M-V_charge_on_them_e": 1.05, "B3LYP-D4_bonds_to_the_centre_Å": {"H₂O": [1.897, 1.899, 1.904, 1.906, 1.91, 1.936]}, "ωB97M-V_chemical_potential_less_that_with_no_outer_waters_kJ_per_mol": -100.9}, {"hydrogen_bonds_given_to_the_outer_waters": 12, "hydrogen_bonds_taken_from_them": 1, "ωB97M-V_charge_on_them_e": 1.06, "B3LYP-D4_bonds_to_the_centre_Å": {"H₂O": [1.897, 1.903, 1.908, 1.912, 1.913, 1.917]}, "ωB97M-V_chemical_potential_less_that_with_no_outer_waters_kJ_per_mol": -102.1}, {"hydrogen_bonds_given_to_the_outer_waters": 12, "hydrogen_bonds_taken_from_them": 1, "ωB97M-V_charge_on_them_e": 1.04, "B3LYP-D4_bonds_to_the_centre_Å": {"H₂O": [1.903, 1.906, 1.907, 1.907, 1.916, 1.925]}, "ωB97M-V_chemical_potential_less_that_with_no_outer_waters_kJ_per_mol": -100.4}]}, {"species": "H₃SiO₄⁻", "spin": "singlet", "the_ligands'_movable_protons_are_on": {"O": 3}, "most_positive_proton": {"on": "O", "ωB97M-V_charge_e": 0.409, "B3LYP-D4_bond_length_Å": 0.968}, "ωB97M-V_most_negative_donor's_charge_e": -1.24, "ωB97M-V_levels_eV": {"highest filled": -9.673, "lowest empty": 0.75}, "ωB97M-V_dipole_D": 2.56, "ωB97M-V_SMD_solvation_energy_kJ_per_mol": -328.1, "CCSD_T1_diagnostic": 0.0133, "B3LYP-D4_zero_point_energy_kJ_per_mol": 118.1, "symmetry_number": 3, "searched": {"relaxations by the learned potential": 176, "constitutions ranked by DFT": 1, "forms that DFT began to relax": 5}, "its_clusters_with_outer_waters": [{"hydrogen_bonds_given_to_the_outer_waters": 3, "hydrogen_bonds_taken_from_them": 6, "ωB97M-V_charge_on_them_e": -0.26, "ωB97M-V_chemical_potential_less_that_with_no_outer_waters_kJ_per_mol": -28.3}, {"hydrogen_bonds_given_to_the_outer_waters": 3, "hydrogen_bonds_taken_from_them": 6, "ωB97M-V_charge_on_them_e": -0.26, "ωB97M-V_chemical_potential_less_that_with_no_outer_waters_kJ_per_mol": -24.0}, {"hydrogen_bonds_given_to_the_outer_waters": 3, "hydrogen_bonds_taken_from_them": 6, "ωB97M-V_charge_on_them_e": -0.25, "ωB97M-V_chemical_potential_less_that_with_no_outer_waters_kJ_per_mol": -29.5}]}, {"species": "[Al(H₃SiO₄)(H₂O)₅]²⁺", "spin": "singlet", "coordination_number": 6, "shape": "octahedral", "opposite_each_other": ["H₂O and H₂O", "H₂O and H₂O", "H₂O and O of H₃SiO₄"], "bonds_to_the_centre": [{"donor": "O of H₃SiO₄", "B3LYP-D4_lengths_Å": [1.784], "ωB97M-V_bond_orders": [0.53]}, {"donor": "H₂O", "B3LYP-D4_lengths_Å": [1.928, 1.932, 1.943, 1.943, 1.95], "ωB97M-V_bond_orders": [0.36, 0.36, 0.36, 0.35, 0.36]}], "ωB97M-V_charges_e": {"Al": 1.53, "H₃SiO₄": -0.54, "H₂O, on average": 0.2}, "the_ligands'_movable_protons_are_on": {"O": 3}, "most_positive_proton": {"on": "O", "ωB97M-V_charge_e": 0.456, "B3LYP-D4_bond_length_Å": 0.972}, "ωB97M-V_levels_eV": {"highest filled": -11.387, "lowest empty": 0.267}, "ωB97M-V_dipole_D": 15.57, "ωB97M-V_SMD_solvation_energy_kJ_per_mol": -917.4, "CCSD_T1_diagnostic": 0.01, "B3LYP-D4_zero_point_energy_kJ_per_mol": 462.2, "symmetry_number": 4, "searched": {"relaxations by the learned potential": 660, "constitutions ranked by DFT": 25, "forms that DFT began to relax": 6}, "B3LYP-D4_harmonic_wavenumbers_cm⁻¹": "46 88 112 137 143 148 160 173 188 204 215 230 233 248 251 256 258 277 295 304 319 324 326 346 364 367 378 400 408 434 461 496 499 581 606 639 696 710 733 774 782 799 824 864 885 909 937 1042 1583 1594 1596 1599 1613 3368 3461 3733 3735 3737 3776 3777 3801 3803 3803 3804 3808 3808", "B3LYP-D4_atoms_Å": "Al 0.000 0.000 0.000; O -1.381 1.040 0.443; Si -2.065 1.393 1.841; O -2.503 -0.076 2.467; O -3.291 2.467 1.768; O -0.956 2.014 2.900; O -0.905 -0.679 -1.562; O 0.853 1.290 -1.176; O 1.471 -1.166 -0.458; O -0.607 -1.480 1.116; O 1.071 0.709 1.457; H -2.807 -0.150 3.384; H -3.999 2.345 1.118; H -0.846 2.975 2.973; H -0.624 -1.507 -1.986; H -1.876 -0.652 -1.581; H 1.251 2.084 -0.780; H 0.369 1.579 -1.968; H 2.260 -0.800 -0.893; H 1.766 -1.878 0.135; H -1.366 -1.237 1.704; H -0.819 -2.333 0.702; H 0.603 1.243 2.142; H 1.738 0.161 1.904", "its_clusters_with_outer_waters": [{"hydrogen_bonds_given_to_the_outer_waters": 10, "hydrogen_bonds_taken_from_them": 3, "ωB97M-V_charge_on_them_e": 0.77, "B3LYP-D4_bonds_to_the_centre_Å": {"O of H₃SiO₄": [1.8], "H₂O": [1.906, 1.914, 1.918, 1.979, 2.003]}, "ωB97M-V_chemical_potential_less_that_with_no_outer_waters_kJ_per_mol": -54.4}], "the_first_cluster's_B3LYP-D4_atoms_Å": "Al 0.000 0.000 0.000; O -1.513 0.967 0.127; Si -2.571 1.235 1.287; O -3.247 -0.251 1.593; O -3.701 2.367 1.006; O -1.684 1.740 2.594; O -0.700 -1.114 -1.390; O 0.750 1.119 -1.365; O 1.614 -1.012 0.052; O -0.657 -1.323 1.353; O 0.771 1.088 1.463; H -3.943 -0.351 2.297; H -4.290 2.288 0.204; H -2.103 1.937 3.444; H -0.227 -1.950 -1.652; H -1.657 -1.347 -1.253; H 1.234 1.926 -1.044; H 0.063 1.427 -2.029; H 2.154 -1.239 -0.757; H 2.202 -0.953 0.842; H -1.616 -1.230 1.545; H -0.509 -2.283 1.076; H 0.084 1.407 2.091; H 1.506 0.673 1.987; O -3.301 -1.498 -0.890; H -3.756 -2.351 -0.959; H -3.426 -1.182 0.035; O 5.386 -2.859 -1.737; H 5.402 -3.824 -1.833; H 5.739 -2.697 -0.847; O -1.131 1.901 -3.058; H -0.899 1.771 -3.990; H -1.972 1.400 -2.928; O 1.910 3.196 -0.121; H 2.878 3.240 -0.142; H 1.693 2.700 0.692; O -3.547 0.585 -2.678; H -3.922 0.273 -3.516; H -3.499 -0.212 -2.096; O -5.191 2.210 -1.203; H -4.658 1.623 -1.795; H -6.033 1.748 -1.078; O 2.916 -1.806 -2.102; H 2.987 -1.176 -2.836; H 3.823 -2.187 -1.971; O 0.667 -3.337 -1.977; H 0.439 -3.849 -2.769; H 1.548 -2.924 -2.148; O -0.270 -3.805 0.590; H 0.381 -4.266 1.141; H 0.132 -3.758 -0.308; O 2.658 -0.488 2.483; H 3.509 -0.288 2.901; H 2.103 -0.980 3.141; O 0.640 -1.607 3.868; H 0.643 -2.557 4.059; H 0.109 -1.514 3.048; O -5.101 -0.438 3.520; H -5.991 -0.632 3.183; H -4.924 -1.142 4.163"}], "run_times": ["a search by a learned potential (OrbMol-v2, with a cheap continuum), with single points by B3LYP-D4 in C-PCM water in PySCF, 3 runs (3 to 22 atoms): 18 to 154 s each on 8 vCPUs (AMD EPYC).", "relaxation of the likeliest forms by B3LYP-D4 in C-PCM water, in PySCF, 2 runs (19 to 24 atoms): 181 to 451 s each on 8 vCPUs (AMD EPYC).", "a search by a learned potential (OrbMol-v2, with a cheap continuum), with single points and forces by B3LYP-D4 in C-PCM water in PySCF (22 atoms): 209 s on 8 vCPUs (AMD EPYC).", "relaxation of the likeliest forms by B3LYP-D4 in C-PCM water, in PySCF, 2 runs (3 to 8 atoms): 17 to 177 s each on 4 vCPUs (AMD EPYC).", "vibrations by B3LYP-D4 in C-PCM water, in PySCF, 2 runs (3 to 8 atoms): 5 to 91 s each on 4 vCPUs (AMD EPYC).", "def2-TZVPD single points in PySCF, in four functionals in SMD water, and in ωB97M-V also in C-PCM and a vacuum, 9 runs (3 to 24 atoms): 11 to 802 s each on 4 vCPUs (AMD EPYC).", "vibrations by B3LYP-D4 in C-PCM water, in PySCF, 2 runs (19 to 24 atoms): 289 to 796 s each on 16 vCPUs (AMD EPYC, Intel Xeon).", "a search of outer waters by a learned potential (OrbMol-v2, with a cheap continuum), 7 runs (44 to 60 atoms): 609 to 1,161 s each on 32 vCPUs (AMD EPYC).", "relaxation with outer waters by B3LYP-D4 in C-PCM water, in PySCF, 7 runs (44 to 60 atoms): 348 to 1,426 s each on 16 vCPUs (AMD EPYC, Intel Xeon).", "vibrations with outer waters by B3LYP-D4 in C-PCM water, in PySCF, 12 runs (44 to 60 atoms): 1,371 to 2,529 s each on 32 vCPUs (AMD EPYC).", "def2-TZVPD single points in PySCF, in three functionals in SMD water, 6 runs (44 to 55 atoms): 546 to 2,255 s each on 16 vCPUs (AMD EPYC, Intel Xeon).", "a search by a learned potential (OrbMol-v2, with a cheap continuum), with single points by B3LYP-D4 in C-PCM water in PySCF (24 atoms): 175 s on 16 vCPUs (Intel Xeon).", "a search by a learned potential (OrbMol-v2, with a cheap continuum), with single points and forces by B3LYP-D4 in C-PCM water in PySCF, 2 runs (24 to 27 atoms): 281 to 339 s each on 16 vCPUs (AMD EPYC).", "def2-TZVPD single points in PySCF, in three functionals in SMD water (60 atoms): 875 s on 32 vCPUs (AMD EPYC)."]}